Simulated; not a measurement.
{"formula": "FeRuRh2", "space_group": "I4/mmm", "property": "relaxed structure and formation energy", "method": {"name": "r²SCAN", "program": "dft", "known_error": "On magnetic metals in our tests, it missed measured formation enthalpies by 0.08 eV per atom and volumes by 2% on average. Its competing phases and elements may have used any of our builds. Put on one zero, their energies agreed within 0.13 meV per atom in nine of ten, but about one magnetic run in fifty ended in another state."}, "notes": ["A learned potential took the relaxation's first steps, and DFT finished it. No distortion of lower symmetry was looked for, except any that an order of spins or orbitals brings, so the crystal may be unstable against one.", "The hull is built from a list of measured and predicted phases of these elements, in the same method. Most of those were relaxed by a learned potential and then loosely by DFT, which in a few left the potential's cell as it was.", "In our tests the cohesive energies of 22 transition metals missed by 0.4 eV per atom on average, and a compound carries its elements' errors in proportion.", "The states at the Fermi level are averaged over about 0.1 eV.", "The formation energy is relative to ferromagnetic bcc Fe, hcp Ru and fcc Rh.", "Our list of phases has no other structure of this formula, so none was compared.", "r²SCAN puts the magnetic metals Cr, Fe and Co too low in energy beside many of their compounds, so one that has been made can seem unstable, most of all where that element is among its competing phases. In our tests, the formation energies of CoSb, Co₂P, Zr₂Co, HfCo₂, FeGe, FeSi and Cr₃Si lay about 0.1 to 0.2 eV per atom above measured ones, but those of Pt's alloys with Cr or Fe (CrPt₃, FePt, FePt₃ and Fe₃Pt) lay about as far below.", "r²SCAN can give a metal moments that are too large, or that the real one lacks, and can choose the wrong order."], "caution": "Some of these results are doubtful; see the notes after them.", "values": {"formation_energy_eV_per_atom": -0.016, "energy_above_hull_meV_per_atom": 105, "cohesive_energy_eV_per_atom": 5.48, "band_gap_eV": 0.0, "states_at_fermi_level_per_eV_per_atom": 0.93, "unenhanced_sommerfeld_coefficient_mJ_per_K2_per_mol_of_atoms": 2.2, "density_g_per_cm3": 11.27, "volume_Å3_per_atom": 13.37, "magnetic_order": "antiferromagnetic", "kind_of_order_is_decided_in_this_method": true, "net_moment_μB_per_formula_unit": 0.0, "dimensions_of_bonding": 3, "is_polar": false, "nearest_neighbours_Å": {"Fe–Ru": 2.65, "Rh–Rh": 2.65}, "neighbours": {"Fe": "4 Ru at 2.65 Å and 8 Rh at 2.67 Å [cuboctahedron]", "Ru": "4 Fe at 2.65 Å and 8 Rh at 2.67 Å [cuboctahedron]", "Rh": "4 Rh at 2.65 Å, 4 Fe at 2.67 Å and 4 Ru at 2.67 Å [cuboctahedron]"}, "shortest_distances_of_other_pairs_Å": {"Fe–Fe": 3.75, "Ru–Ru": 3.75}, "lowest_mixture_of_other_formulas": [{"formula": "FeRh", "space_group": "Pm-3m", "share_of_atoms": 0.5, "formation_energy_eV_per_atom": -0.235, "structure_is_from": "the Materials Project"}, {"formula": "RuRh", "space_group": "P-3m1", "share_of_atoms": 0.5, "formation_energy_eV_per_atom": -0.008, "structure_is_from": "Alexandria"}], "energy_above_that_mixture_meV_per_atom": 105}, "structure": {"cell": {"a": 3.751, "c": 7.601}, "sites": [["Fe", "2a", 0, 0, 0], ["Ru", "2b", 0, 0, 0.5], ["Rh", "4d", 0, 0.5, 0.25]], "relaxed_in": "r²SCAN", "before_relaxation": {"source": "a calculated one from the Alexandria database", "space_group": "I4/mmm", "cell": {"a": 3.776, "c": 7.632}, "sites": [["Fe", "2a", 0, 0, 0], ["Ru", "2b", 0, 0, 0.5], ["Rh", "4d", 0, 0.5, 0.25]]}}, "notes_on_the_results": {"notes": ["A non-collinear magnetic order, of which none was calculated, is likely to be lower.", "In its magnetic order, a distortion strains the crystal by up to 0.4% and shifts atoms by up to 0.01 Å, which is averaged out in the structure that is given."]}, "run_times": {"relaxation_and_ground_state": ["The learned potential PET-OMat, first guess at the structure, which DFT may not use (4 atoms): 8 s on 4 vCPUs (Intel Xeon).", "r²SCAN single point, 9 runs: from 4 s (4 atoms, 600 k-points, spin-polarised, light settings) to 17 s (8 atoms, 300 k-points, spin-polarised, light settings) on 4 vCPUs, summing to 86 s.", "r²SCAN single point, 3 runs (spin-polarised): from 12 s (16 atoms, 256 k-points, light settings) to 28 s (8 atoms, 882 k-points) on 16 vCPUs, summing to 52 s.", "r²SCAN relaxation (4 atoms, 800 k-points, spin-polarised, 5 steps): 12 s on 4 vCPUs (Intel Xeon).", "r²SCAN relaxation, 2 runs (spin-polarised, 5 steps): 13 s (4 atoms, 3,888 k-points) and 32 s (8 atoms, 400 k-points) on 16 vCPUs.", "r²SCAN single point with band energies (8 atoms, 882 k-points, bands at 614 k-points, spin-polarised): 18 s on 16 vCPUs (AMD EPYC).", "Together these used 38 vCPU-minutes."]}}